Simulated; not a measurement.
{"formula": "Ga4V2O9", "space_group": "P-3c1", "property": "electric field gradients and quadrupole couplings", "method": {"name": "r²SCAN+U (U = 1 eV on V)", "program": "dft", "known_error": "In our tests on 74 crystals, none a known magnet or with a U, 83 quadrupole couplings lay typically 10% from the measured ones, but small ones can be far off, and in four salts with nearly degenerate d orbitals Fe's Mössbauer splittings were mostly 1.6 to 3 times too large."}, "notes": ["The gradients are for atoms at rest. Vzz is the tensor's principal value of largest size. A coupling is the size of eQVzz/h, for the isotope's tabulated quadrupole moment Q (Stone, IAEA, INDC(NDS)-0833, 2021). A site's number counts its element's sites in the structure's order.", "The gradients are those of the magnetic state, whose order, uneven filling of the orbitals or slight distortion can give a site a gradient or an asymmetry that the structure's symmetry forbids. Where it makes a site's atoms differ, the largest is given. An NQR line leaves out the hyperfine field of that order, which would split it.", "The remaining notes are on the crystal's structure and ground state.", "In our tests on oxides, the gap in r²SCAN with a U missed measured ones by 0.5 eV on average, and was about as often too wide as too narrow.", "r²SCAN+U can choose the wrong magnetic order, or give one to a crystal that really has none."], "caution": "Some of these results are doubtful; see the notes after them.", "structure": {"cell": {"a": 5.019, "c": 13.554}, "sites": [["Ga", "4d", "1/3", "2/3", 0.0218], ["Ga", "4d", "1/3", "2/3", 0.3132], ["V", "4c", 0, 0, 0.146], ["O", "6f", 0.3072, 0, 0.25], ["O", "12g", 0.0292, 0.3674, 0.9174]], "relaxed_in": "r²SCAN+U (U = 1 eV on V)", "starting_structure": "a calculated one from the Alexandria database"}, "values": {"sites": {"Ga1": {"Vzz_1e21_V_per_m2": 2.44, "asymmetry": 0.0, "Vzz_axis": "along c", "isotope": "69Ga", "quadrupole_coupling_size_MHz": 10.1, "highest_NQR_line_MHz": 5.04}, "Ga2": {"Vzz_1e21_V_per_m2": 1.78, "asymmetry": 0.01, "Vzz_axis": "along c", "isotope": "69Ga", "quadrupole_coupling_size_MHz": 7.38, "highest_NQR_line_MHz": 3.69}, "V": {"Vzz_1e21_V_per_m2": 9.05, "asymmetry": 0.01, "isotope": "51V", "quadrupole_coupling_size_MHz": 11.4, "highest_NQR_line_MHz": 2.44}, "O1": {"Vzz_1e21_V_per_m2": -5.74, "asymmetry": 0.55, "isotope": "17O", "quadrupole_coupling_size_MHz": 3.55, "highest_NQR_line_MHz": 1.01}, "O2": {"Vzz_1e21_V_per_m2": 3.89, "asymmetry": 1.0, "isotope": "17O", "quadrupole_coupling_size_MHz": 2.41, "highest_NQR_line_MHz": 0.638}}}, "ground_state": {"method": "r²SCAN+U", "program": "dft", "energy_above_hull_meV_per_atom": 41, "magnetic_order": "antiferromagnetic"}, "notes_on_the_results": {"notes": ["By Löwdin's projections, Ga1's p orbital along the axis of Vzz holds 0.42 electrons, and the two across it 0.43 each on average; Ga2's p orbital along the axis of Vzz holds 0.42 electrons, and the two across it 0.44 each on average. These counts move charge from anions to cations, so they compare only between sites with like neighbours, and to about 0.03 electron. In our tests an imbalance of under 0.2 electron followed the gradient poorly.", "Where the asymmetry is near 1, Vzz's sign and axis say little.", "The remaining notes are on the crystal's structure and ground state.", "The electrons with a U may settle in several states, and this is the lowest that a search found in this cell."]}, "run_times": {"this_property": ["r²SCAN+U single point with electric field gradients (60 atoms, 72 k-points, spin-polarised): 1.9 min on 16 vCPUs (AMD EPYC).", "r²SCAN+U single point (60 atoms, 72 k-points, spin-polarised): 2.6 min on 16 vCPUs (AMD EPYC).", "Together these used 74 vCPU-minutes."]}}